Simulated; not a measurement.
{"formula": "Sr3CaIrO6", "space_group": "R-3c", "property": "thermal expansion", "method": {"name": "the quasi-harmonic approximation to first order (Grüneisen's relation), by finite displacements in r²SCAN", "program": "The DFT code for the forces and stresses, with our own scripts for the phonons and their sums", "known_error": "In our test of r²SCAN on 31 insulators without moments, mostly simple and all bonded in three dimensions, the mean coefficient near 300 K was typically 9% from the measured one, and nine in ten were within 20%, while the seven whose axes were compared, all uniaxial, were typically 1 × 10⁻⁶/K off along an axis and 4 at worst, which a crystal that expands more may exceed."}, "notes": ["The phonons are frozen waves at 2 special wavevectors, in supercells of up to 44 atoms, with the crystal pulled and pushed by up to 0.8%.", "The modes and the stiffness are kept as at 0 K, so above 300 K a real crystal's coefficient usually rises further than these do.", "The full quasi-harmonic approximation, which lets the crystal soften as it swells, is no surer than the first order. Here the full approximation takes each frequency as a straight line in the strain. In our test on seven cubic crystals, a fifth to a third of its rise over the first-order value came from that simplification.", "The middle third of the modes may mix unlike ones, so its mean frequency may be that of none of them.", "The listed modes are at the volume of 0 K, and their Grüneisen parameters are for pressure from all sides. A single mode's is less sure than a group's, above all at a low frequency.", "Left out are defects, melting and other changes of phase, and any anharmonicity beyond the modes' shift with strain.", "The spins are held in their order of 0 K at every temperature, so the change of volume as that order is lost, as in Invar, is left out too, as is their heat capacity.", "Heat's excitation of an ion's low-lying d or f levels isn't calculated, so where such levels are unequally filled the axes can be far off.", "A mean coefficient is over the directions, and at one temperature unless a range is named. The bulk moduli are Reuss's bound. Those at 0 and 300 K are the static lattice's at those temperatures' volumes, so they have only the softening that comes from swelling. The modes are grouped by frequency, and their Grüneisen parameters are weighted by heat capacity. Those, the thermal pressures and any compliances are at the volume of 0 K with zero-point motion, and the mean coefficient is the thermal pressure over three times the modulus there.", "Wavevectors q are in the reciprocal axes of the conventional cell.", "The values leave out spin–orbit coupling.", "The remaining notes are on the crystal's structure and ground state.", "The magnetic orders were compared without spin–orbit coupling, which is strong on Ir, and can change which is lowest.", "r²SCAN can choose the wrong magnetic order, or give one to a crystal that really has none."], "caution": "The crystal's structure or ground state is in some doubt; see the notes after the results.", "values": {"mean_linear_expansion_at_300_K_1e-6_per_K": 11.8, "expansion_by_axis_at_300_K_1e-6_per_K": {"a": 12.4, "b": 12.4, "c": 10.8}, "thermal_pressure_by_axis_at_300_K_MPa_per_K": {"a": 3.8, "b": 3.8, "c": 4.2}, "compliances_at_0_K_per_TPa": {"S11 + S12": 4.78, "S13": -1.39, "S33": 5.11}, "mean_linear_expansion_by_temperature_1e-6_per_K": {"100 K": 6.4, "200 K": 10.3, "300 K": 11.8, "400 K": 12.5, "500 K": 12.8, "700 K": 13.1, "1000 K": 13.2, "1300 K": 13.2}, "mean_linear_expansion_from_300_to_1000_K_1e-6_per_K": 12.9, "fully_quasi_harmonic_expansion_at_300_K_1e-6_per_K": 12.5, "electrons_part_of_expansion_1e-6_per_K": -0.1, "mean_gruneisen_parameter_at_300_K": 1.58, "mean_frequency_by_third_of_the_modes_cm-1": {"lowest": 122, "middle": 258, "highest": 445}, "gruneisen_parameter_by_third_of_the_modes": {"lowest": 1.9, "middle": 1.6, "highest": 1.2}, "part_of_mean_expansion_by_third_of_the_modes_1e-6_per_K": {"lowest": 5.5, "middle": 4.0, "highest": 2.4}, "thermal_pressure_at_300_K_MPa_per_K": 3.9, "zero_point_swelling_percent_of_volume": 0.72, "volume_at_300_K_Å3_per_atom": 14.47, "density_at_300_K_g_per_cm3": 6.17, "static_bulk_modulus_GPa": 113, "bulk_modulus_at_0_K_GPa": 110, "bulk_modulus_at_300_K_GPa": 107, "heat_capacity_at_constant_pressure_at_300_K_J_per_K_mol_atoms": 21.7, "specific_heat_at_300_K_J_per_g_K": 0.405, "electrons_part_of_heat_capacity_J_per_K_mol_atoms": 0.3, "calculated_wavevectors": [{"at": "q = (1/2, 0, 1/2)", "percent_of_zone": 50.0, "modes_as_cm-1_and_gruneisen_parameter": [[61, 1.8], [63, 1.3], [74, 1.1], [75, 1.0], [110, 1.6], [110, 1.5], [116, 2.3], [116, 2.3], [123, 2.4], [124, 2.4], [128, 2.2], [128, 2.1], [132, 2.2], [132, 2.1], [136, 1.8], [136, 1.9], [139, 2.3], [141, 2.1], [143, 2.0], [143, 2.0], [165, 2.4], [166, 2.2], [174, 2.25], [177, 2.12], [189, 2.45], [192, 2.82], [196, 1.82], [197, 1.44], [203, 1.12], [204, 1.25], [256, 1.71], [259, 1.72], [267, 1.64], [269, 1.57], [275, 1.11], [276, 1.1], [284, 1.52], [285, 1.5], [321, 1.16], [322, 1.04], [324, 1.09], [325, 1.21], [341, 1.0], [346, 0.97], [347, 1.32], [351, 1.2], [379, 1.42], [379, 1.41], [381, 1.25], [383, 1.22], [390, 1.34], [392, 1.26], [414, 1.32], [422, 1.31], [436, 1.14], [444, 0.98], [459, 1.09], [464, 1.14], [477, 1.26], [478, 1.23], [505, 1.25], [508, 1.2], [512, 1.15], [514, 1.14], [584, 0.96], [587, 0.95]]}, {"at": "q = (0, 1/2, 1)", "percent_of_zone": 50.0, "modes_as_cm-1_and_gruneisen_parameter": [[82, 1.8], [88, 0.8], [89, 1.4], [95, 1.6], [96, 1.3], [99, 2.0], [101, 2.2], [103, 2.0], [118, 2.2], [122, 2.2], [128, 2.1], [129, 1.9], [134, 2.2], [134, 2.2], [137, 2.5], [141, 1.9], [143, 1.8], [145, 2.1], [150, 2.0], [159, 1.9], [160, 1.9], [162, 2.5], [171, 1.51], [176, 3.03], [178, 2.12], [182, 2.13], [188, 2.6], [195, 1.53], [220, 0.64], [231, 0.95], [235, 2.0], [242, 2.01], [251, 1.53], [255, 1.16], [278, 1.44], [293, 1.26], [298, 1.5], [300, 1.32], [303, 1.52], [311, 0.98], [334, 1.28], [335, 0.93], [342, 1.12], [345, 1.42], [350, 1.1], [351, 1.08], [362, 1.43], [367, 1.31], [376, 1.3], [377, 1.2], [391, 1.33], [392, 1.27], [405, 1.24], [408, 1.23], [430, 1.09], [439, 1.0], [446, 1.02], [467, 1.15], [481, 1.28], [487, 1.28], [508, 1.27], [523, 1.16], [525, 1.03], [537, 1.04], [562, 1.02], [592, 0.96]]}]}, "structure": {"cell": {"a": 9.743, "c": 11.459}, "sites": [["Sr", "18e", 0.3639, 0, 0.25], ["Ca", "6a", 0, 0, 0.25], ["Ir", "6b", 0, 0, 0], ["O", "36f", 0.0239, 0.1798, 0.3946]], "relaxed_in": "r²SCAN", "starting_structure": "a calculated one from the Materials Project"}, "ground_state": {"method": "r²SCAN", "program": "dft", "energy_above_hull_meV_per_atom": 0, "magnetic_order": "ferromagnetic"}, "notes_on_the_results": {"notes": ["As a check, a set that samples the zone more coarsely (one special wavevector, in a supercell of 44 atoms) gives a mean coefficient of 11.9 × 10⁻⁶/K and a mean Grüneisen parameter of 1.59, both at 300 K. Along an axis the two sets' coefficients differ by up to 0.3 × 10⁻⁶/K. Both sets were chosen by the learned potential PET-OMat, which gives 14.4 × 10⁻⁶/K for the mean coefficient at 300 K, on a structure that the potential relaxed and DFT didn't.", "In the coarser set of wavevectors, the Grüneisen parameters of the groups of modes differ by up to 0.05, and their mean frequencies by up to 1%.", "No mode at these wavevectors has a negative Grüneisen parameter.", "In DFT the crystal has no imaginary mode at the wavevectors that were calculated for these numbers, near the volume that zero-point motion gives it. The electrons are smeared by 0.25 eV, which can hide an instability that comes from states near the Fermi level. The crystal is stable throughout the zone in the learned potential PET-OMat, on a structure that the potential relaxed and DFT didn't.", "A separate calculation of its harmonic spectrum, by frozen waves, found no imaginary mode at its own wavevectors.", "The remaining notes are on the crystal's structure and ground state.", "A distortion to a lower symmetry strains the crystal by up to 0.8% and shifts atoms by up to 0.03 Å, which is averaged out in the structure that is given.", "Without a U, the gap in r²SCAN of a compound with moments on an open d shell can be several times too narrow."]}, "run_times": {"this_property": ["The learned potential PET-OMat, relaxation, and quasi-harmonic phonons in supercells (22-atom unit cell): 2.8 min on 4 vCPUs (AMD EPYC).", "r²SCAN single point (22 atoms, 128 k-points, spin-polarised): 32 s on 16 vCPUs (AMD EPYC).", "r²SCAN single point, 393 runs (spin-polarised): from 29 s (22 atoms, 128 k-points) to 5.1 min (44 atoms, 50 k-points) on 16 vCPUs, summing to 17 h.", "Together these used 276 vCPU-hours."]}}